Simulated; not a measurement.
{"formula": "HfCr2Al4", "space_group": "I4/mmm", "property": "orbital make-up of the electronic states", "method": {"name": "r²SCAN, with Löwdin's projections of the states", "program": "our DFT code", "known_error": "In our tests on 61 crystals, our DFT code and VASP agreed within 0.05 eV on a centre and 1 point on a share nine times in ten, but another choice of orbitals often changes a share by 10 to 60% of itself, and typically moves a centre by 0.1 eV, or by 0.3 for an early metal's d and 0.7 for a metal's p."}, "notes": ["Our DFT code projects the states on free atoms' orbitals, made orthogonal by Löwdin's method, and our own script averages over energy, so counts and shares are approximate.", "A shell's centre is the mean energy of the middle 80% of its filled states, over all its element's atoms, and its marks are the means around their 10% and 90% points. Its count includes its share of the bonds, so a formally empty shell has one too.", "Energies are from the Fermi level, and states are counted down to −17 eV. A shell may have gaps between its marks, so its centre is a mean and needn't be a level. Weight in a distant band can pull a mark far out, and the centre too.", "Densities of states are of both spins, and are converged to about 5%, except beside narrow peaks and in dips. Those at the Fermi level are averaged over about 0.1 eV, so beside a steep edge they take in its tail.", "The rest of the states lies in shells that aren't named, such as most elements' outer s, or in no orbital, as between the atoms. Most metals' empty p shells aren't projected on, so their neighbours' counts and shares take in part of that weight.", "These states are calculated without spin–orbit coupling, which would split Hf 5d.", "The remaining notes are on the crystal's structure and ground state.", "r²SCAN puts the magnetic metals Cr, Fe and Co too low in energy beside many of their compounds, so one that has been made can seem unstable, most of all where that element is among its competing phases.", "r²SCAN can give a metal moments that are too large, or that the real one lacks, and can choose the wrong order."], "values": {"filled_shells": {"Hf 5d": {"electrons_per_atom": 3.3, "centre_eV": -2.09, "lower_mark_eV": -5.9, "upper_mark_eV": -0.3}, "Cr 3d": {"electrons_per_atom": 5.1, "centre_eV": -2.56, "lower_mark_eV": -4.4, "upper_mark_eV": -1.0}, "Al 3p": {"electrons_per_atom": 2.3, "centre_eV": -3.71, "lower_mark_eV": -7.5, "upper_mark_eV": -1.1}}, "states_at_the_fermi_level_per_eV_per_atom": 0.16, "mean_states_per_eV_per_atom_in_ranges_from_the_fermi_level": {"−1.5 to 0 eV": 0.46, "−0.3 to 0 eV": 0.4, "0 to 0.3 eV": 0.13, "0 to 1.5 eV": 0.74}, "shares_at_the_fermi_level_percent": {"Hf 5d": 38, "Cr 3d": 35, "Al 3p": 18, "the rest": 10}, "states_at_the_fermi_level_per_eV_per_atom_of_its_element": {"Hf 5d": 0.43, "Cr 3d": 0.2, "Al 3p": 0.051}}, "structure": {"cell": {"a": 6.573, "c": 5.075}, "sites": [["Hf", "2a", 0, 0, 0], ["Cr", "4d", 0, 0.5, 0.25], ["Al", "8h", 0.3047, 0.3047, 0]], "relaxed_in": "r²SCAN", "starting_structure": "a calculated one from the Alexandria database"}, "ground_state": {"method": "r²SCAN", "program": "our DFT code", "energy_above_hull_meV_per_atom": 81, "magnetic_order": "antiferromagnetic"}, "notes_on_the_results": {"notes": ["Within 1.5 eV of the Fermi level the density of states, per eV and atom and averaged over about 0.1 eV, is highest (1.20) at +1.25 eV. Within 1.5 eV of the Fermi level it is lowest (0.100) at +0.10 eV."]}, "run_times": {"this_property": ["Our DFT code, r²SCAN single point with density of states (14 atoms, 252 k-points, 1,300-point k-mesh for the density of states, spin-polarised): 24 s on 16 vCPUs (AMD EPYC)."]}}